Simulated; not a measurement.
{"formula": "AgAsS", "space_group": "Pnma", "property": "Seebeck coefficient against doping and temperature", "of": {"carriers": "holes"}, "method": {"name": "Boltzmann equation at a constant relaxation time, on HSE06's bands with spin–orbit coupling, as our own script fitted them to its levels and r²SCAN's", "program": "The DFT code and BoltzTraP2 26.3.1", "known_error": "In our tests on five undoped semimetals at 300 K, it had the wrong sign in two, and missed the measured coefficients by 8 to 79 μV/K, while it gave another, Fe₂VAl, a false gap of about 1 eV. In later tests with the DFT code on ScAs and WSi₂, whose bands overlap by over 1 eV, it had the right signs, and missed their small coefficients by up to 7 μV/K. In our tests on 16 doped crystals with gaps under 1 eV in r²SCAN, it missed 66 measured coefficients by 20 μV/K in the median, and nine in ten by under 70. Our checks add no k-points between the lines that a note describes, so a value can occasionally be off by several times what they show, above all where many bands cross near an edge, as in a supercell."}, "notes": ["Each mass is that of one parabolic band with as many holes and the same conductivity or Seebeck coefficient. Those are of the holes alone, and count the undoped crystal's own among them.", "The values without an axis are for grains of all orientations side by side.", "While one sign of carrier conducts, the coefficient depends on how the relaxation time changes with energy, and not on its length. The second set of values has scattering in proportion to the density of states, which in doped crystals missed measurements by more, nearly always falling short, and sometimes had the wrong sign.", "Doping only moves the Fermi level in the static crystal's bands, which is crude at 10²¹ per cm³. Phonon drag and polarons are left out, and whether the crystal can be so doped or so heated isn't calculated.", "The remaining notes are on the crystal's structure and ground state.", "r²SCAN puts Cu's and Ag's filled d levels too high, so such a compound's gap is typically 0.6 to 1.1 eV too narrow, and can close."], "caution": "Some of these results are doubtful; see the notes after them.", "structure": {"cell": {"a": 12.029, "b": 3.863, "c": 6.048}, "sites": [["Ag", "4c", 0.1651, 0.25, 0.066], ["As", "4c", 0.0105, 0.25, 0.3648], ["S", "4c", 0.3431, 0.25, 0.2902]], "relaxed_in": "r²SCAN", "starting_structure": "a calculated one from the Materials Project"}, "values": {"net_doping_per_cm3": [1e+18, 1e+19, 1e+20, 1e+21], "seebeck_coefficient_microvolt_per_K": {"300 K": [379, 196, 66, 43], "600 K": [463, 292, 127, 77], "900 K": [25, 325, 191, 105]}, "seebeck_coefficient_with_scattering_by_density_of_states_microvolt_per_K": {"300 K": [318, 137, 36, 13], "600 K": [409, 226, 65, 6], "900 K": [201, 265, 101, 9]}, "seebeck_coefficient_by_axis_microvolt_per_K": {"a": {"300 K": [398, 213, 82, 51], "600 K": [512, 332, 177, 89], "900 K": [328, 414, 255, 115]}, "b": {"300 K": [374, 191, 60, 27], "600 K": [446, 279, 109, 51], "900 K": [-82, 285, 158, 79]}, "c": {"300 K": [390, 206, 75, 54], "600 K": [492, 309, 146, 94], "900 K": [335, 380, 221, 126]}}, "conductivity_over_relaxation_time_1e18_per_ohm_m_s": {"300 K": [0.086, 0.8, 6.6, 35], "600 K": [0.072, 0.69, 5.9, 35], "900 K": [0.23, 0.62, 5.2, 34]}, "conductivity_over_relaxation_time_by_axis_1e18_per_ohm_m_s": {"a": {"300 K": [0.028, 0.28, 2.8, 41], "600 K": [0.029, 0.29, 3.0, 39], "900 K": [0.087, 0.32, 3.2, 36]}, "b": {"300 K": [0.19, 1.7, 13, 38], "600 K": [0.15, 1.4, 11, 38], "900 K": [0.51, 1.2, 9.1, 38]}, "c": {"300 K": [0.04, 0.38, 3.6, 28], "600 K": [0.037, 0.36, 3.4, 28], "900 K": [0.092, 0.35, 3.2, 28]}}, "undoped_seebeck_coefficient_microvolt_per_K": {"300 K": -78, "600 K": -102, "900 K": -108}, "undoped_seebeck_coefficient_with_scattering_by_density_of_states_microvolt_per_K": {"300 K": 397, "600 K": 209, "900 K": 119}, "undoped_seebeck_coefficient_by_axis_microvolt_per_K": {"a": {"300 K": null, "600 K": 144, "900 K": 231}, "b": {"300 K": -130, "600 K": -184, "900 K": -210}, "c": {"300 K": 136, "600 K": 220, "900 K": 256}}, "undoped_conductivity_over_relaxation_time_1e18_per_ohm_m_s": {"300 K": 1.9e-05, "600 K": 0.018, "900 K": 0.23}, "undoped_conductivity_over_relaxation_time_by_axis_1e18_per_ohm_m_s": {"a": {"300 K": 5.8e-06, "600 K": 0.0055, "900 K": 0.076}, "b": {"300 K": 4.4e-05, "600 K": 0.042, "900 K": 0.54}, "c": {"300 K": 7.6e-06, "600 K": 0.0064, "900 K": 0.079}}, "undoped_carriers_of_each_sign_per_cm3": {"300 K": 110000000000000.0, "600 K": 1.2e+17, "900 K": 1.7e+18}, "fermi_level_below_the_valence_band_top_eV": {"300 K": [-0.05, 0.02, 0.15, 0.43], "600 K": [-0.16, -0.04, 0.13, 0.42], "900 K": [-0.24, -0.12, 0.09, 0.4]}, "conductivity_mass_in_electron_masses": {"300 K": [0.33, 0.35, 0.43, 0.8], "600 K": [0.4, 0.41, 0.48, 0.81], "900 K": [0.48, 0.49, 0.55, 0.83]}, "seebeck_mass_in_electron_masses": {"300 K": [0.41, 0.43, 0.48, 1.5], "600 K": [0.47, 0.48, 0.53, 1.3], "900 K": [0.56, 0.57, 0.64, 1.3]}, "highest_power_factor_over_relaxation_time_1e10_W_per_m_K2_s": {"300 K": 6.6, "600 K": 20, "900 K": 37}, "doping_at_that_power_factor_per_cm3": {"300 K": 1e+21, "600 K": 1e+21, "900 K": 1e+21}, "seebeck_coefficient_at_that_power_factor_microvolt_per_K": {"300 K": 43, "600 K": 77, "900 K": 105}, "with_a_coefficient_of_at_least_100_microvolt_per_K": {"highest_power_factor_over_relaxation_time_1e10_W_per_m_K2_s": {"300 K": 3.5, "600 K": null}, "doping_at_that_power_factor_per_cm3": {"300 K": 4e+19, "600 K": null}, "seebeck_coefficient_at_that_power_factor_microvolt_per_K": {"300 K": 118, "600 K": null}}, "gap_of_these_bands_eV": 0.6}, "ground_state": {"method": "r²SCAN", "program": "dft", "energy_above_hull_meV_per_atom": 17, "magnetic_order": "none"}, "notes_on_the_results": {"notes": ["The bands are r²SCAN's, corrected by a fit to HSE06's own levels at 38 k-points. Near the edges the fit misses a point that is left out of it by about 7 meV, on average.", "The bands have a gap of 0.60 eV, against a gap of 0.11 eV in r²SCAN with spin–orbit coupling. HSE06 was made self-consistent on a thin k-mesh, which can widen a narrow gap by about 0.05 eV.", "The sums count the calculated bands' states within 1.2 eV of the band edges, with BoltzTraP2's limit on the Fermi function's argument (fd._FD_XMAX) set to 60. For the second set, our script finds the mean squared velocity at each energy in bins of 0.005 meV, on up to eight randomly shifted k-meshes.", "BoltzTraP2 interpolated the bands from 1,045 k-points that symmetry leaves distinct, and misses further points near the edges by about 1 meV. The crystal's lattice planes lie up to 12.0 Å apart, so each k-point near a band edge was put on a line of 16 across the zone, at right angles to those planes. As a check, the sums were repeated with lines of half as many, and with a Fourier series that is smoother from one line to the next, each time with other random shifts. That changes the given tables of Seebeck coefficients and conductivities by 5% or less, with a coefficient's size taken as at least 86 μV/K and at most 500. Any that it changes by over 5%, or doesn't give, is null, as is an axis's coefficient wherever its conductivity is. So is any mass or power factor that rests on one, or itself changes by over 10%, or whose best doping isn't settled.", "The undoped crystal's own electrons and holes change the coefficient by 10 μV/K or more up to 10¹⁸ per cm³ at 600 K and up to 10¹⁹ at 900 K, and the second set's often at heavier doping and lower temperature too. Those values hang on the gap, and on giving electrons and holes the same relaxation time.", "The undoped values hang on the gap, and the coefficient above all on the assumption that electrons and holes have the same relaxation time. At 300, 600 and 900 K the two sets disagree even in its sign, so the bands alone don't settle it. At 300 K they hold only for a perfect crystal, since a real one's defects can outnumber so few carriers.", "The highest power factor is sought among the dopings of 10¹⁷ to 10²¹ per cm³ that give the coefficient the carriers' own sign, and leave the Fermi level within 0.5 eV of the gap. At 300, 600 and 900 K it is still rising at one of those limits. At 300 and 600 K its coefficient is under 100 μV/K in size, so the carriers' own conduction of heat would leave a poor thermoelectric."]}, "run_times": {"this_property": ["r²SCAN+SOC single point with band energies, 17 runs (12 atoms, 64 k-points): from 18 s (bands at 23 k-points) to 64 s (bands at 94 k-points) on 16 vCPUs, summing to 12 min.", "Gaussian-process model of a hybrid's correction to the bands, 3 runs: 2 to 4 s each on 4 vCPUs (AMD EPYC), summing to 9 s.", "HSE06+SOC single point with band energies, 3 runs (12 atoms, 18 k-points, light settings): from 92 s (bands at 9 k-points) to 2.1 min (bands at 12 k-points) on 32 vCPUs (AMD EPYC), summing to 5.2 min.", "BoltzTraP2, band interpolation and Boltzmann transport, 3 runs (12 atoms, 8 bands): from 16 s to 22 s (both of those: 1,045 irreducible k-points) on 4 vCPUs (AMD EPYC), summing to 59 s.", "Together these used 6.0 vCPU-hours."]}}